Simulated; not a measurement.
{"formula": "C24H22Na2O12P4", "space_group": "P-1", "property": "electric field gradients and quadrupole couplings", "method": {"name": "r²SCAN+rVV10", "program": "dft", "known_error": "In our tests on 74 crystals, 83 quadrupole couplings of various elements lay typically 10% from the measured ones, and within 25% four times in five, though small ones can be far off."}, "notes": ["The gradients are for atoms at rest. Vzz is the tensor's principal value of largest size. A coupling is the size of eQVzz/h, for the isotope's tabulated quadrupole moment Q (Stone, IAEA, INDC(NDS)-0833, 2021). A site's number counts its element's sites in the structure's order.", "Our tests had no ²H. Where water or a CH₃, NH₃ or NH₄ group turns, a measured coupling is an average, and can be far smaller.", "The remaining notes are on the crystal's structure and ground state.", "The gap in r²SCAN+rVV10 is typically 20 to 30% too narrow, by our tests."], "caution": "Some of these results are doubtful; see the notes after them.", "values": {"sites": {"Na": {"Vzz_1e21_V_per_m2": 0.71, "asymmetry": 0.68, "Vzz_axis": "towards a neighbouring O", "isotope": "23Na", "quadrupole_coupling_size_MHz": 1.78, "highest_NQR_line_MHz": 0.956}, "H1": {"Vzz_1e21_V_per_m2": 2.79, "asymmetry": 0.07, "isotope": "2H", "quadrupole_coupling_size_MHz": 0.193, "highest_NQR_line_MHz": 0.148}, "H2": {"Vzz_1e21_V_per_m2": 1.92, "asymmetry": 0.18, "isotope": "2H", "quadrupole_coupling_size_MHz": 0.132, "highest_NQR_line_MHz": 0.105}, "H3": {"Vzz_1e21_V_per_m2": 2.83, "asymmetry": 0.05, "isotope": "2H", "quadrupole_coupling_size_MHz": 0.196, "highest_NQR_line_MHz": 0.149}, "H4": {"Vzz_1e21_V_per_m2": 2.89, "asymmetry": 0.07, "isotope": "2H", "quadrupole_coupling_size_MHz": 0.2, "highest_NQR_line_MHz": 0.154}, "H5": {"Vzz_1e21_V_per_m2": 2.91, "asymmetry": 0.07, "isotope": "2H", "quadrupole_coupling_size_MHz": 0.201, "highest_NQR_line_MHz": 0.154}, "H6": {"Vzz_1e21_V_per_m2": 2.89, "asymmetry": 0.08, "isotope": "2H", "quadrupole_coupling_size_MHz": 0.199, "highest_NQR_line_MHz": 0.153}, "H7": {"Vzz_1e21_V_per_m2": 2.82, "asymmetry": 0.06, "isotope": "2H", "quadrupole_coupling_size_MHz": 0.195, "highest_NQR_line_MHz": 0.149}, "H8": {"Vzz_1e21_V_per_m2": 2.89, "asymmetry": 0.08, "isotope": "2H", "quadrupole_coupling_size_MHz": 0.199, "highest_NQR_line_MHz": 0.153}, "H9": {"Vzz_1e21_V_per_m2": 2.82, "asymmetry": 0.06, "isotope": "2H", "quadrupole_coupling_size_MHz": 0.195, "highest_NQR_line_MHz": 0.149}, "H10": {"Vzz_1e21_V_per_m2": 2.49, "asymmetry": 0.13, "isotope": "2H", "quadrupole_coupling_size_MHz": 0.172, "highest_NQR_line_MHz": 0.135}, "H11": {"Vzz_1e21_V_per_m2": 1.7, "asymmetry": 0.22, "isotope": "2H", "quadrupole_coupling_size_MHz": 0.118, "highest_NQR_line_MHz": 0.095}, "C1": {"Vzz_1e21_V_per_m2": 3.44, "asymmetry": 0.09}, "C2": {"Vzz_1e21_V_per_m2": 2.82, "asymmetry": 0.37}, "C3": {"Vzz_1e21_V_per_m2": 2.83, "asymmetry": 0.15}, "C4": {"Vzz_1e21_V_per_m2": 2.64, "asymmetry": 0.14}, "C5": {"Vzz_1e21_V_per_m2": 3.32, "asymmetry": 0.09}, "C6": {"Vzz_1e21_V_per_m2": 2.75, "asymmetry": 0.15}, "C7": {"Vzz_1e21_V_per_m2": 2.87, "asymmetry": 0.11}, "C8": {"Vzz_1e21_V_per_m2": 3.23, "asymmetry": 0.03}, "C9": {"Vzz_1e21_V_per_m2": 2.33, "asymmetry": 0.31}, "C10": {"Vzz_1e21_V_per_m2": 2.87, "asymmetry": 0.1}, "C11": {"Vzz_1e21_V_per_m2": 3.32, "asymmetry": 0.09}, "C12": {"Vzz_1e21_V_per_m2": 2.89, "asymmetry": 0.38}, "P1": {"Vzz_1e21_V_per_m2": 4.06, "asymmetry": 0.69}, "P2": {"Vzz_1e21_V_per_m2": 3.67, "asymmetry": 0.95}, "O1": {"Vzz_1e21_V_per_m2": 10.7, "asymmetry": 0.83, "isotope": "17O", "quadrupole_coupling_size_MHz": 6.64, "highest_NQR_line_MHz": 1.81}, "O2": {"Vzz_1e21_V_per_m2": 6.89, "asymmetry": 0.27, "isotope": "17O", "quadrupole_coupling_size_MHz": 4.27, "highest_NQR_line_MHz": 1.26}, "O3": {"Vzz_1e21_V_per_m2": 8.44, "asymmetry": 0.5, "isotope": "17O", "quadrupole_coupling_size_MHz": 5.23, "highest_NQR_line_MHz": 1.5}, "O4": {"Vzz_1e21_V_per_m2": 9.97, "asymmetry": 0.91, "isotope": "17O", "quadrupole_coupling_size_MHz": 6.17, "highest_NQR_line_MHz": 1.66}, "O5": {"Vzz_1e21_V_per_m2": 7.63, "asymmetry": 0.39, "isotope": "17O", "quadrupole_coupling_size_MHz": 4.72, "highest_NQR_line_MHz": 1.38}, "O6": {"Vzz_1e21_V_per_m2": 10.7, "asymmetry": 0.82, "isotope": "17O", "quadrupole_coupling_size_MHz": 6.62, "highest_NQR_line_MHz": 1.8}}}, "structure": {"cell": {"a": 5.654, "b": 7.814, "c": 14.174, "alpha": 89.19, "beta": 84.76, "gamma": 82.56}, "sites": [["Na", "2i", 0.1978, 0.3144, 0.008], ["H", "2i", 0.005, 0.0391, 0.7223], ["H", "2i", 0.0845, 0.0117, 0.1155], ["H", "2i", 0.1321, 0.5058, 0.7733], ["H", "2i", 0.1003, 0.0989, 0.5566], ["H", "2i", 0.1819, 0.1555, 0.4254], ["H", "2i", 0.2512, 0.5833, 0.6105], ["H", "2i", 0.2792, 0.2132, 0.2588], ["H", "2i", 0.3443, 0.6438, 0.4814], ["H", "2i", 0.4608, 0.718, 0.3184], ["H", "2i", 0.4462, 0.5404, 0.889], ["H", "2i", 0.5043, 0.095, 0.8974], ["C", "2i", 0.0276, 0.4745, 0.7171], ["C", "2i", 0.0357, 0.5232, 0.4504], ["C", "2i", 0.0946, 0.5172, 0.624], ["C", "2i", 0.1729, 0.6101, 0.2605], ["C", "2i", 0.1842, -0.0033, 0.6904], ["C", "2i", 0.237, 0.6091, 0.4269], ["C", "2i", 0.2397, 0.0301, 0.5952], ["C", "2i", 0.3041, 0.6519, 0.3339], ["C", "2i", 0.357, 0.911, 0.7448], ["C", "2i", 0.361, 0.1107, 0.3945], ["C", "2i", 0.4154, 0.1443, 0.2993], ["C", "2i", 0.4695, 0.9797, 0.5505], ["P", "2i", 0.2581, 0.6625, 0.1393], ["P", "2i", 0.2977, 0.8868, 0.8703], ["O", "2i", 0.0248, 0.8736, 0.8926], ["O", "2i", 0.1057, 0.5816, 0.0772], ["O", "2i", 0.2604, 0.8582, 0.1316], ["O", "2i", 0.3339, 0.0611, 0.916], ["O", "2i", 0.4547, 0.736, 0.9058], ["O", "2i", 0.4666, 0.4114, 0.88]], "relaxed_in": "r²SCAN+rVV10", "starting_structure": "a measured one from the Crystallography Open Database"}, "ground_state": {"method": "r²SCAN+rVV10", "program": "dft", "energy_above_hull_meV_per_atom": 111, "magnetic_order": "none"}, "notes_on_the_results": {"notes": ["Where the asymmetry is near 1, Vzz's sign and axis say little."]}, "run_times": {"this_property": ["r²SCAN+rVV10 single point with electric field gradients (64 atoms, 72 k-points): 33 s on 16 vCPUs (AMD EPYC)."]}}